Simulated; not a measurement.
{"formula": "ZrTi4Mn5", "space_group": "P4/mmm", "property": "magnetic ordering temperature, exchange couplings and magnons", "method": {"name": "r²SCAN linear response, with a classical Monte Carlo", "program": "The DFT code and UppASD 6.0.2"}, "notes": ["The spins are turned slightly, with all the electrons free to relax, and the energy is mapped on E = −Σ J e·e over pairs of unit vectors, so a positive J favours parallel spins.", "The Curie–Weiss temperature is much rougher than an ordering temperature, and can have the wrong sign where couplings compete.", "A coupling's neighbours are the number of such pairs that an atom of its first site has, on average.", "An element's sites are numbered as they come in the structure.", "The remaining notes are on the crystal's structure and ground state.", "r²SCAN can give a metal moments that are too large, or that the real one lacks, and can choose the wrong order.", "r²SCAN's large moments on Mn made several metals' volumes over 5% too large in our tests."], "values": {"curie_temperature_K": 930, "mean_field_temperature_K": 1130, "curie_weiss_temperature_K": 1120, "model_keeps_the_order": true, "magnon_bandwidth_meV": 556, "spin_wave_stiffness_meV_Å2": 1100, "exchange_stiffness_pJ_per_m": 21, "mean_spins_with_what_they_induce_μB": {"Mn1": 1.55, "Mn2": 2.33, "Mn3": 1.6}, "chief_couplings": [{"pair": "Mn1–Mn3", "distance_Å": 3.05, "neighbours": 2, "J_meV": 33.6}, {"pair": "Mn1–Mn1", "distance_Å": 3.05, "neighbours": 4, "J_meV": 29.1}, {"pair": "Mn2–Mn2", "distance_Å": 3.05, "neighbours": 4, "J_meV": 20.5}, {"pair": "Mn2–Mn2", "distance_Å": 4.03, "neighbours": 1, "J_meV": 45.3}, {"pair": "Mn3–Mn3", "distance_Å": 3.05, "neighbours": 4, "J_meV": 23.9}, {"pair": "Mn2–Mn3", "distance_Å": 3.09, "neighbours": 1, "J_meV": 35.0}]}, "structure": {"cell": {"a": 3.05, "c": 16.294}, "sites": [["Zr", "1a", 0, 0, 0], ["Ti", "2g", 0, 0, 0.223], ["Ti", "2g", 0, 0, 0.4025], ["Mn", "1d", 0.5, 0.5, 0.5], ["Mn", "2h", 0.5, 0.5, 0.1237], ["Mn", "2h", 0.5, 0.5, 0.313]], "relaxed_in": "r²SCAN", "starting_structure": "a calculated one from the Alexandria database"}, "ground_state": {"method": "r²SCAN", "program": "dft", "energy_above_hull_meV_per_atom": 25, "magnetic_order": "ferrimagnetic"}, "notes_on_the_results": {"notes": ["In this calculation it is a metal. The moments on Zr (0.80 μB), Ti1 (1.02 μB) and Ti2 (0.99 μB) count as induced, and not as spins. Induced moments are by Hirshfeld's partitioning. The spins of Mn3 are given the atoms' own moments, by Hirshfeld's partitioning, since the DFT code's figure for the moment that turns with each is much smaller, or of the other sign. The magnons depend on that choice, and are rough.", "All of one atom's couplings add up to: Mn1 +295, Mn2 +302, Mn3 +278 meV. The model fades them out between 12 and 24 Å, and each sum is of the faded ones, though the chief couplings are given whole. Couplings that aren't listed change these sums markedly.", "In the model this order is stable against every small turn, so no spiral, canting or other order lies lower.", "The magnons are from linear spin-wave theory without anisotropy. The stiffness is for the crystal's own net moment, which is 0.77 times the sum of the model's spins. The higher magnons would be broadened by the electrons' spin flips.", "The response is on a k-mesh of 768 points, with a smearing of 0.1 eV.", "A metal's distant couplings converge slowly. In our test on 142 metals of up to 16 atoms, by the force theorem, a k-mesh 1.5 times as fine, with the couplings faded out by 36 Å, changed the mean-field temperature by a median 1%. It changed those stiffnesses and magnon speeds that we would give as values by a median 3%, and one in ten by over 14%, and it reversed the order's stability against small turns in 9 of the metals."]}, "run_times": {"this_property": ["r²SCAN single point (10 atoms, 98 k-points, spin-polarised, light settings): 11 s on 4 vCPUs (AMD EPYC).", "r²SCAN single point with exchange couplings (10 atoms, 768 k-points, spin-polarised): 9.9 min on 16 vCPUs (Intel Xeon).", "UppASD, classical Heisenberg Monte Carlo temperature scan with the model's ground state and spin waves (5 spins and 4,727 couplings per cell, supercells of some thousands of spins): 11 min on 4 vCPUs (Intel Xeon).", "Together these used 3.4 vCPU-hours."]}}